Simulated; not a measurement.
{"formula": "La2YRh2", "space_group": "P4/mbm", "property": "electric field gradients and quadrupole couplings", "method": {"name": "r²SCAN", "program": "dft", "known_error": "In our tests on 74 crystals, 83 quadrupole couplings of various elements lay typically 10% from the measured ones, and within 25% four times in five, though small ones can be far off."}, "notes": ["The gradients are for atoms at rest. Vzz is the tensor's principal value of largest size. A coupling is the size of eQVzz/h, for the isotope's tabulated quadrupole moment Q (Stone, IAEA, INDC(NDS)-0833, 2021)."], "caution": "Some of these results are doubtful; see the notes after them.", "values": {"sites": {"La": {"Vzz_1e21_V_per_m2": -7.42, "asymmetry": 0.2, "Vzz_axis": "along c", "isotope": "139La", "quadrupole_coupling_size_MHz": 37.0, "highest_NQR_line_MHz": 7.89}, "Y": {"Vzz_1e21_V_per_m2": 4.81, "asymmetry": 0.0}, "Rh": {"Vzz_1e21_V_per_m2": -3.45, "asymmetry": 0.58}}}, "structure": {"cell": {"a": 7.796, "c": 4.139}, "sites": [["La", "4g", 0.1602, 0.6602, 0], ["Y", "2b", 0, 0, 0.5], ["Rh", "4h", 0.3517, 0.8517, 0.5]], "relaxed_in": "r²SCAN", "starting_structure": "a calculated one from the Alexandria database"}, "ground_state": {"method": "r²SCAN", "program": "dft", "energy_above_hull_meV_per_atom": 77, "magnetic_order": "none"}, "notes_on_the_results": {"notes": ["At Y and Rh, a coarser mesh of k-points may change the gradient by up to a quarter, or by 0.04 × 10²¹ V/m² where it is small."]}, "run_times": {"this_property": ["r²SCAN single point with electric field gradients (10 atoms, 1,620 k-points): 15 s on 16 vCPUs (AMD EPYC).", "r²SCAN single point with electric field gradients (10 atoms, 704 k-points): 44 s on 4 vCPUs (AMD EPYC).", "Together these used 6.9 vCPU-minutes."]}}